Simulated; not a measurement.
{"formula": "CoNi3Al4", "space_group": "P4/mmm", "property": "relaxed structure and formation energy", "method": {"name": "r²SCAN", "program": "dft", "known_error": "On magnetic metals in our tests, it missed measured formation enthalpies by 0.08 eV per atom and volumes by 2% on average. Its competing phases and elements may have used any of our builds. Put on one zero, their energies agreed within 0.13 meV per atom in nine of ten, but about one magnetic run in fifty ended in another state."}, "notes": ["A learned potential took the relaxation's first steps, and DFT finished it. No distortion of lower symmetry was looked for, except any that an order of spins or orbitals brings, so the crystal may be unstable against one.", "The hull is built from a list of measured and predicted phases of these elements, in the same method. Most of those were relaxed by a learned potential and then loosely by DFT, which in a few left the potential's cell as it was.", "In our tests the cohesive energies of 22 transition metals missed by 0.4 eV per atom on average, and a compound carries its elements' errors in proportion.", "The states at the Fermi level are averaged over about 0.1 eV.", "A label such as Ni1 counts that element's sites, in the structure's order.", "The formation energy is relative to ferromagnetic fcc Co (lower in r²SCAN than its usual form), ferromagnetic fcc Ni and fcc Al.", "Our list of phases has no other structure of this formula, so none was compared.", "r²SCAN puts the magnetic metals Cr, Fe and Co too low in energy beside many of their compounds, so one that has been made can seem unstable, most of all where that element is among its competing phases. In our tests, the formation energies of CoSb, Co₂P, Zr₂Co, HfCo₂, FeGe, FeSi and Cr₃Si lay about 0.1 to 0.2 eV per atom above measured ones, but those of Pt's alloys with Cr or Fe (CrPt₃, FePt, FePt₃ and Fe₃Pt) lay about as far below.", "r²SCAN can give a metal moments that are too large, or that the real one lacks, and can choose the wrong order."], "structure": {"cell": {"a": 2.86, "c": 11.409}, "sites": [["Co", "1a", 0, 0, 0], ["Ni", "1b", 0, 0, 0.5], ["Ni", "2g", 0, 0, 0.2482], ["Al", "2h", 0.5, 0.5, 0.1216], ["Al", "2h", 0.5, 0.5, 0.3744]], "relaxed_in": "r²SCAN", "before_relaxation": {"source": "a calculated one from the Alexandria database", "space_group": "P4/mmm", "cell": {"a": 2.885, "c": 11.515}, "sites": [["Co", "1a", 0, 0, 0], ["Ni", "1b", 0, 0, 0.5], ["Ni", "2g", 0, 0, 0.2479], ["Al", "2h", 0.5, 0.5, 0.1225], ["Al", "2h", 0.5, 0.5, 0.3747]]}}, "values": {"formation_energy_eV_per_atom": -0.638, "energy_above_hull_meV_per_atom": 6, "cohesive_energy_eV_per_atom": 4.77, "band_gap_eV": 0.0, "states_at_fermi_level_per_eV_per_atom": 0.39, "unenhanced_sommerfeld_coefficient_mJ_per_K2_per_mol_of_atoms": 0.91, "density_g_per_cm3": 6.1, "volume_Å3_per_atom": 11.67, "magnetic_order": "antiferromagnetic", "kind_of_order_is_decided_in_this_method": true, "net_moment_μB_per_formula_unit": 0.0, "dimensions_of_bonding": 3, "is_polar": false, "nearest_neighbours_Å": {"Co–Al": 2.45, "Ni–Al": 2.48}, "neighbours": {"Co": "8 Al at 2.45 Å, 2 Ni at 2.83 Å and 4 Co at 2.86 Å", "Ni1": "8 Al at 2.48 Å and 6 Ni (4 at 2.86 and 2 at 2.87 Å)", "Ni2": "8 Al (4 at 2.48 and 4 at 2.49 Å), 1 Co at 2.83 Å and 5 Ni (4 at 2.86 and 1 at 2.87 Å)", "Al1": "4 Co at 2.45 Å, 4 Ni at 2.49 Å and 6 Al (1 at 2.78, 4 at 2.86 and 1 at 2.88 Å)", "Al2": "8 Ni at 2.48 Å and 6 Al (5 at 2.86 and 1 at 2.88 Å)"}, "lowest_mixture_of_other_formulas": [{"formula": "NiAl", "space_group": "Pm-3m", "share_of_atoms": 0.5, "formation_energy_eV_per_atom": -0.676, "structure_is_from": "the Materials Project"}, {"formula": "CoNiAl2", "space_group": "Fm-3m", "share_of_atoms": 0.5, "formation_energy_eV_per_atom": -0.613, "structure_is_by_analogy": true}], "energy_above_that_mixture_meV_per_atom": 6}, "notes_on_the_results": {"notes": ["The relaxed crystal is itself among the listed phases, one from Alexandria."]}, "run_times": {"relaxation_and_ground_state": ["The learned potential PET-OMat, first guess at the structure, which DFT may not use (8 atoms): 12 s on 4 vCPUs (Intel Xeon).", "r²SCAN single point, 8 runs: from 8 s (8 atoms, 484 k-points, light settings) to 32 s (16 atoms, 256 k-points, spin-polarised, light settings) on 4 vCPUs (AMD EPYC), summing to 2.1 min.", "r²SCAN single point, 6 runs (spin-polarised): from 12 s (16 atoms, 256 k-points, light settings) to 37 s (32 atoms, 128 k-points, light settings) on 16 vCPUs (AMD EPYC), summing to 2.3 min.", "r²SCAN relaxation, 5 runs (spin-polarised): from 9 s (8 atoms, 392 k-points, 5 steps) to 28 s (16 atoms, 576 k-points, 4 steps) on 16 vCPUs (AMD EPYC), summing to 86 s.", "r²SCAN single point (16 atoms, 256 k-points, spin-polarised, light settings): 2.6 min on 4 vCPUs (AMD EPYC).", "r²SCAN single point with band energies (16 atoms, 576 k-points, bands at 126 k-points, spin-polarised): 28 s on 16 vCPUs (AMD EPYC).", "Together these used 86 vCPU-minutes."]}}